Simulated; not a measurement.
{"formula": "Sc2TiO5", "space_group": "Cmc2_1", "property": "electric field gradients and quadrupole couplings", "method": {"name": "r²SCAN", "program": "dft", "known_error": "In our tests on 74 crystals, 83 quadrupole couplings of various elements lay typically 10% from the measured ones, and within 25% four times in five, though small ones can be far off."}, "notes": ["The gradients are for atoms at rest. Vzz is the tensor's principal value of largest size. A coupling is the size of eQVzz/h, for the isotope's tabulated quadrupole moment Q (Stone, IAEA, INDC(NDS)-0833, 2021). A site's number counts its element's sites in the structure's order.", "The remaining notes are on the crystal's structure and ground state.", "In a wide-gap oxide of Ti, V, Nb, Ta, Mo or W, the gap in r²SCAN is typically 0 to 15% below the measured edge of absorption, by our tests."], "structure": {"cell": {"a": 3.844, "b": 10.14, "c": 10.242}, "sites": [["Sc", "4a", 0, 0.1372, 0], ["Sc", "4a", 0, 0.1943, 0.3129], ["Ti", "4a", 0, 0.1331, 0.6226], ["O", "4a", 0, 0.0371, 0.1824], ["O", "4a", 0, 0.0539, 0.455], ["O", "4a", 0, 0.2289, 0.8049], ["O", "4a", 0, 0.3008, 0.4957], ["O", "4a", 0, 0.3148, 0.1332]], "relaxed_in": "r²SCAN", "starting_structure": "a calculated one from the Materials Project"}, "values": {"sites": {"Sc1": {"Vzz_1e21_V_per_m2": 3.11, "asymmetry": 0.75, "Vzz_axis": "along c", "isotope": "45Sc", "quadrupole_coupling_size_MHz": 16.5, "highest_NQR_line_MHz": 3.33}, "Sc2": {"Vzz_1e21_V_per_m2": -1.4, "asymmetry": 0.0, "Vzz_axis": "at 30° to its shortest bond (to O)", "isotope": "45Sc", "quadrupole_coupling_size_MHz": 7.44, "highest_NQR_line_MHz": 1.59}, "Ti": {"Vzz_1e21_V_per_m2": 1.98, "asymmetry": 0.77, "isotope": "49Ti", "quadrupole_coupling_size_MHz": 11.8, "highest_NQR_line_MHz": 2.37}, "O1": {"Vzz_1e21_V_per_m2": -1.31, "asymmetry": 0.09, "isotope": "17O", "quadrupole_coupling_size_MHz": 0.814, "highest_NQR_line_MHz": 0.244}, "O2": {"Vzz_1e21_V_per_m2": -1.94, "asymmetry": 0.51, "isotope": "17O", "quadrupole_coupling_size_MHz": 1.2, "highest_NQR_line_MHz": 0.344}, "O3": {"Vzz_1e21_V_per_m2": 1.21, "asymmetry": 0.6, "isotope": "17O", "quadrupole_coupling_size_MHz": 0.746, "highest_NQR_line_MHz": 0.211}, "O4": {"Vzz_1e21_V_per_m2": 1.43, "asymmetry": 0.26, "isotope": "17O", "quadrupole_coupling_size_MHz": 0.883, "highest_NQR_line_MHz": 0.261}, "O5": {"Vzz_1e21_V_per_m2": 3.14, "asymmetry": 0.36, "isotope": "17O", "quadrupole_coupling_size_MHz": 1.94, "highest_NQR_line_MHz": 0.569}}}, "ground_state": {"method": "r²SCAN", "program": "dft", "energy_above_hull_meV_per_atom": 0, "magnetic_order": "none"}, "run_times": {"this_property": ["r²SCAN single point with electric field gradients (16 atoms, 192 k-points): 38 s on 4 vCPUs (Intel Xeon)."]}}